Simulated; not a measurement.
{"formula": "MgZnSe2", "space_group": "P3m1", "property": "phonon spectrum", "method": {"name": "harmonic phonons by finite displacements in r²SCAN+rVV10", "program": "The DFT code for the forces and phonopy 4.13 for the interpolation, with our own scripts for the force constants and sums", "known_error": "In our tests of r²SCAN on insulators without moments, the highest optical frequency at Γ, without any longitudinal shift, was typically 1.3% from the measured one (91 crystals) and the entropy at 298 K 1.2% (62), with nine in ten within about 6 and 4%, but one soft polar mode was 30% too low."}, "notes": ["The force constants are from frozen waves at 8 distinct wavevectors, on a superlattice that is at least 13 Å across.", "The LO–TO splitting is from Born charges and ε∞ found by perturbation theory with r²SCAN.", "The optical frequencies at Γ are without the shift of the longitudinal modes.", "The sums over the modes are given whether or not the crystal survives to each temperature, and leave out anharmonicity and thermal expansion.", "An instability between the calculated wavevectors could be missed, as could a weak one to a uniform strain.", "The Debye temperature is that of a Debye spectrum with the same mean frequency, and can lie far from the usual one, which rests on the sound waves.", "The dispersion's lines are in the reciprocal axes of the conventional cell, and run from Γ up to the wave that doubles the primitive cell. A point with * is interpolated, which is least sure for the lowest branches, and can make a real mode imaginary. At ζ = 0 the longitudinal modes have their shift for that direction.", "The remaining notes are on the crystal's structure and ground state.", "The gap in r²SCAN+rVV10 is typically 20 to 30% too narrow, by our tests."], "caution": "The crystal's structure or ground state is in some doubt; see the notes after the results.", "structure": {"cell": {"a": 4.086, "c": 6.706}, "sites": [["Mg", "1a", 0, 0, 0], ["Zn", "1b", "1/3", "2/3", 0.4989], ["Se", "1a", 0, 0, 0.6157], ["Se", "1b", "1/3", "2/3", 0.1341]], "relaxed_in": "r²SCAN+rVV10", "starting_structure": "a calculated one from the Open Quantum Materials Database"}, "values": {"has_imaginary_modes": false, "highest_frequency_cm-1": 337, "optical_frequencies_at_gamma_cm-1": [54, 54, 173, 186, 186, 208, 294, 299, 299], "highest_longitudinal_frequency_at_gamma_cm-1": 337, "frequencies_at_zone_boundary_cm-1": {"A": [36, 36, 48, 48, 101, 132, 186, 186, 234, 298, 298, 334], "M": [53, 73, 78, 102, 150, 177, 187, 188, 206, 287, 299, 320], "L": [64, 64, 71, 72, 171, 177, 186, 191, 208, 289, 298, 329]}, "dispersion_cm-1": {"(ζ, 0, 0)": {"ζ = 0": [0, 0, 0, 54, 54, 173, 186, 208, 208, 294, 299, 331], "ζ = 1/8*": [24, 24, 52, 59, 76, 168, 186, 205, 211, 291, 298, 330], "ζ = 1/4": [42, 47, 68, 93, 106, 164, 186, 200, 213, 285, 298, 329], "ζ = 3/8*": [51, 68, 73, 104, 134, 172, 186, 192, 210, 284, 298, 325], "ζ = 1/2": [53, 73, 78, 102, 150, 177, 187, 188, 206, 287, 299, 320]}, "(ζ, ζ, 0)": {"ζ = 0": [0, 0, 0, 54, 54, 173, 186, 208, 208, 294, 299, 331], "ζ = 1/6*": [53, 59, 80, 96, 109, 164, 188, 198, 211, 283, 301, 324], "ζ = 1/4": [74, 79, 97, 102, 135, 169, 183, 196, 206, 283, 304, 312], "ζ = 1/3*": [83, 85, 101, 106, 149, 162, 183, 200, 202, 285, 304, 306], "ζ = 1/2": [53, 73, 78, 102, 150, 177, 187, 188, 206, 287, 299, 320]}, "(0, 0, ζ)": {"ζ = 0": [0, 0, 0, 54, 54, 175, 186, 186, 224, 299, 299, 337], "ζ = 1/8*": [12, 12, 31, 53, 53, 171, 186, 186, 225, 298, 298, 336], "ζ = 1/4*": [23, 23, 52, 52, 60, 159, 186, 186, 229, 298, 298, 336], "ζ = 3/8*": [32, 32, 50, 50, 86, 143, 186, 186, 232, 298, 298, 335], "ζ = 1/2": [36, 36, 48, 48, 101, 132, 186, 186, 234, 298, 298, 334]}}, "density_of_states": {"bin_width_cm-1": 20, "percent_of_modes": [0, 1, 6, 16, 9, 3, 2, 5, 7, 16, 8, 1, 0, 0, 12, 7, 6]}, "mean_frequency_cm-1": 174, "mean_frequency_by_element_cm-1": {"Mg": 263, "Zn": 139, "Se": 147}, "debye_temperature_of_the_mean_frequency_K": 334, "widest_gap_cm-1": 49, "branch_groups": [{"branches": 9, "range_cm-1": [0, 234], "kinetic_energy_percent": {"Se": 60, "Zn": 33}}, {"branches": 3, "range_cm-1": [283, 337], "kinetic_energy_percent": {"Mg": 81, "Se": 19}}], "zero_point_energy_meV_per_atom": 32.3, "vibrational_free_energy_meV_per_atom": {"50 K": 32, "100 K": 27, "200 K": 7, "298 K": -24, "600 K": -160, "1000 K": -401}, "vibrational_entropy_J_per_K_mol_atoms": {"50 K": 4.5, "100 K": 12.5, "200 K": 25.4, "298 K": 34.4, "600 K": 51.2, "1000 K": 63.8}, "isochoric_heat_capacity_J_per_K_mol_atoms": {"50 K": 7.8, "100 K": 15.3, "200 K": 21.4, "298 K": 23.2, "600 K": 24.5, "1000 K": 24.8}, "isochoric_specific_heat_at_298_K_J_per_g_K": 0.375, "mean_on_site_force_constant_N_per_m": {"Mg": 110, "Zn": 90, "Se": 126}, "rms_displacement_along_one_axis_at_298_K_Å": {"Mg": 0.122, "Zn": 0.12, "Se": 0.108}, "rms_displacement_along_one_axis_at_0_K_Å": {"Mg": 0.06, "Zn": 0.05, "Se": 0.045}, "rms_displacement_by_axis_at_298_K_Å": {"Mg": {"c": 0.121, "perpendicular to c": 0.122}, "Zn": {"c": 0.12, "perpendicular to c": 0.12}, "Se": {"c": 0.106, "perpendicular to c": 0.109}}}, "ground_state": {"method": "r²SCAN+rVV10", "program": "dft", "energy_above_hull_meV_per_atom": 33, "magnetic_order": "none"}, "notes_on_the_results": {"notes": ["The zone's boundary is listed only where a wave doubles the cell. The softest mode there has 56% of its kinetic energy on Se and 41% on Zn, and moves the atoms mostly perpendicular to c.", "The remaining notes are on the crystal's structure and ground state.", "Another structure of this formula, one from Alexandria in space group Pna2_1, lies 9 meV per atom below the crystal."]}, "run_times": {"this_property": ["r²SCAN+rVV10 single point, 9 runs (4 atoms, 288 k-points): 10 to 19 s each on 4 vCPUs (AMD EPYC), summing to 2.5 min.", "r²SCAN+rVV10 single point, 48 runs: from 8 s (8 atoms, 144 k-points) to 33 s (16 atoms, 72 k-points) on 16 vCPUs (AMD EPYC), summing to 12 min.", "r²SCAN DFPT permittivity and Born charges with their ground state (4 atoms, 196 k-points, further k-points of its own for the field's response): 31 s on 4 vCPUs (AMD EPYC).", "phonopy, phonon spectrum and thermal properties from given force constants (4 atoms): 2 s on 4 vCPUs (Intel Xeon).", "phonopy, phonon density of states from given force constants (4 atoms): 2 s on 4 vCPUs (Intel Xeon).", "phonopy, phonon dispersion from given force constants (4 atoms): 2 s on 4 vCPUs (Intel Xeon).", "Together these used 3.5 vCPU-hours."]}}